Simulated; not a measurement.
{"formula": "EuPO4", "space_group": "P2_1/c", "property": "relaxed structure and ground state", "method": {"name": "vdW-DF-cx", "program": "VASP 6.6.1", "in_general": "The crystal is relaxed with density functional theory in VASP, a plane-wave PAW code, using vdW-DF-cx, a nonlocal van der Waals functional, with spin. DFT starts from a learned potential's guess (PET-MAD or PET-OMat) where that lies near the starting structure, and from the starting structure too where the guess goes far. A few collinear magnetic orders are tried wherever a moment survives, and the relaxation keeps the starting symmetry unless such an order lowers it. All this is at 0 K, for perfectly ordered crystals, without zero-point energy, spin–orbit coupling or a Hubbard U. VASP gives the energies, forces and stresses, and our own optimiser moves the atoms and the cell, with the stress corrected for the finite cutoff.", "caveats": ["The ground state's runs didn't search the filling of the open d or f shell, so a state of lower energy, perhaps with a gap, may have been missed."]}, "caution": "Some of these results are doubtful; see the notes after them.", "structure": {"cell": {"a": 6.369, "b": 6.911, "c": 8.057, "beta": 126.33}, "sites": [["Eu", "4e", 0.1803, 0.1585, 0.2809], ["P", "4e", 0.3098, 0.6638, 0.1958], ["O", "4e", 0.1172, 0.6628, 0.6157], ["O", "4e", 0.1893, 0.505, 0.2509], ["O", "4e", 0.3375, 0.6051, 0.024], ["O", "4e", 0.4072, 0.2133, 0.1227]], "relaxed_in": "vdW-DF-cx", "starting_structure": "a measured one from the Crystallography Open Database", "before_relaxation": {"space_group": "P2_1/c", "cell": {"a": 6.349, "b": 6.862, "c": 8.017, "beta": 126.26}, "sites": [["Eu", "4e", 0.1839, 0.156, 0.2815], ["P", "4e", 0.3101, 0.6615, 0.1971], ["O", "4e", 0.1184, 0.665, 0.6167], ["O", "4e", 0.1896, 0.5012, 0.2487], ["O", "4e", 0.3373, 0.6022, 0.0257], ["O", "4e", 0.4085, 0.2135, 0.1204]]}}, "values": {"volume_Å3_per_atom": 11.9, "density_g_per_cm3": 5.74, "formation_energy_eV_per_atom": -2.835, "band_gap_eV": 0.0, "magnetic_order": "ferromagnetic", "net_spin_moment_μB_per_formula_unit": 6.0, "largest_atomic_spin_moment_μB": 6.07}, "measured": ["Measured at an unlisted temperature: a = 6.349 Å, b = 6.862 Å, c = 8.017 Å and β = 126.26° (Ni et al., American Mineralogist 80, 21, 1995; COD 9001652). The relaxed volume is 1.4% larger. In the measured cell, the relaxed fractional coordinates put every atom within 0.04 Å of its measured place."], "notes_on_the_results": {"notes": ["Relaxed EuPO₄: space group P2_1/c, 24 atoms in the primitive cell, 11.90 Å³ per atom, 5.74 g/cm³", "Neighbours: Eu has 9 O at 2.40 to 2.77 Å [1 more O at 3.16 Å]. P has 4 O (1 at 1.54, 2 at 1.55 and 1 at 1.56 Å). O1 has 1 P at 1.56 Å and 3 Eu (1 at 2.50, 1 at 2.57 and 1 at 2.77 Å). O2 has 1 P at 1.55 Å and 2 Eu at 2.41 and 2.45 Å. O3 has 1 P at 1.55 Å and 2 Eu at 2.42 and 2.51 Å. O4 has 1 P at 1.54 Å and 2 Eu at 2.40 and 2.46 Å.", "Formation energy: −2.835 eV per atom, from bcc Eu (space group Im-3m, antiferromagnetic in vdW-DF-cx), black P (space group Cmce; measured enthalpies usually start from red P or else from white P, which lies higher) and O₂ molecules.", "A moment of about 6 μB marks Eu as trivalent, or nearly so. The real trivalent ion has no moment in its ground state, since its orbital moment, which is left out here, cancels its spin. Functionals also tend to put its one empty majority-spin 4f level too low, which can make a gap far too narrow.", "Magnetism: ferromagnetic, with a net moment of 6.00 μB per formula unit (μ₀M = 0.979 T). The moments within atomic spheres, whose radii are about 0.4 of each atom's shortest bond and so grow with it, are Eu 6.07, O1 −0.04, O2 −0.05, O3 −0.05, O4 −0.06 μB.", "This is the lowest state found from nine collinear starts. On the structure relaxed from parallel spins, rougher runs with fewer k-points give the states these energies in meV per Eu, by the share of Eu–Eu pairs that are opposed: parallel, 0; all at 4.01 Å, none at 4.10 Å, all at 4.27 Å and all at 5.29 Å, +26; half at 4.01 Å, none at 4.10 Å, all at 4.27 Å and half at 5.29 Å, +28; none at 4.01 Å, all at 4.10 Å, none at 4.27 Å and all at 5.29 Å, +30. With each relaxed and with the full k-points, the best other state lies 27 meV per Eu higher. The list leaves out further states, from +33 up.", "Band gap (vdW-DF-cx): none, as the valence and conduction bands overlap, by at least 0.08 eV. The density of states at the Fermi level, averaged over about 0.1 eV, is 1.33 per eV per atom. Its spin polarisation is 100%, in favour of the majority spin. It is a half-metal: the minority spin has a gap of 4.60 eV, with the Fermi level 0.50 eV above the gap's lower edge. But vdW-DF-cx puts europium's filled 4f states too high, which often closes a gap, and makes what is said of the two spins unreliable. The electrons here nearly fill whole bands, so the real crystal may well be a semiconductor."], "on_the_method": {"caveats": ["A moment of about 6 μB marks Eu as trivalent, or nearly so. The real trivalent ion has no moment in its ground state, since its orbital moment, which is left out here, cancels its spin. Functionals also tend to put its one empty majority-spin 4f level too low, which can make a gap far too narrow.", "The density of states at the Fermi level, averaged over about 0.1 eV, is 1.33 per eV per atom. Its spin polarisation is 100%, in favour of the majority spin. It is a half-metal: the minority spin has a gap of 4.60 eV, with the Fermi level 0.50 eV above the gap's lower edge. But vdW-DF-cx puts europium's filled 4f states too high, which often closes a gap, and makes what is said of the two spins unreliable."]}}, "run_times": {"this_calculation": ["The learned potential PET-OMat, first guess at the structure, which DFT may not use (24 atoms): 8 s on 4 vCPUs (AMD EPYC).", "VASP, vdW-DF-cx single point, 13 runs (spin-polarised): from 4.2 min (24 atoms, 48 k-points, light settings) to 5.0 h (48 atoms, 32 k-points, light settings) on 32 vCPUs, summing to 8.1 h.", "The learned potential PET-OMat, finite-difference Hessian to precondition DFT's relaxation, 2 runs: 10 s (24 atoms) and 16 s (48 atoms) on 4 vCPUs.", "VASP, vdW-DF-cx relaxation, 2 runs (spin-polarised, 4 steps): 23 min (24 atoms, 72 k-points) and 76 min (48 atoms, 36 k-points) on 32 vCPUs (Intel Xeon).", "VASP, vdW-DF-cx single point with band energies (24 atoms, 160 k-points, bands at 220 k-points, spin-polarised): 26 min on 32 vCPUs (AMD EPYC).", "Together these used 325 vCPU-hours."]}}